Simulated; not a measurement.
{"formula": "PbTe", "space_group": "Fm-3m", "property": "refractive index and optical absorption", "method": {"name": "r²SCAN with spin–orbit coupling, by independent particles, with the shift that would give HSE06's gap without the coupling, and without excitons, local fields or phonons", "program": "dft"}, "notes": ["Optical spectrum by independent particles, in the DFT code with r²SCAN and spin–orbit coupling, on the structure that r²SCAN+rVV10 relaxed, without excitons, local fields or phonons. Each transition is smeared by 0.1 eV, which limits how well an onset is placed.", "The remaining notes are on the crystal's structure and ground state.", "The ground state's two gaps alone don't show whether spin–orbit coupling has inverted the bands.", "Without spin–orbit coupling, the gap in r²SCAN+rVV10 of a compound of Pb, Bi or Po can be far wider than the real one, as it is in PbTe and Bi₂Te₃.", "With spin–orbit coupling a gap in r²SCAN+rVV10 is usually too narrow, unless the bands are inverted, so it needn't be nearer the real one than the gap without."], "caution": "Some of these results are doubtful; see the notes after them.", "values": {"refractive_index_at_589_nm": null, "onset_of_direct_absorption_at_1_per_μm_eV": null}, "structure": {"cell": {"a": 6.492}, "sites": [["Pb", "4a", 0, 0, 0], ["Te", "4b", 0.5, 0.5, 0.5]], "relaxed_in": "r²SCAN+rVV10", "starting_structure": "a measured one from the Crystallography Open Database"}, "measured": ["The measured band gap is 0.19 eV, at 4 K, taken here to be of the form with space group Fm-3m (quoted by Romero et al., arXiv:0808.3152, 2008).", "The measured electronic permittivity is 33, from the infrared refractive index (quoted by Egerton, thesis, 1968).", "A measured gap includes the effects of vibrations and of spin–orbit coupling, which usually narrow it, and an optical one is lower again by the exciton's binding. Where the gap is indirect, a value that isn't said to be direct or indirect may be the lowest direct gap."], "ground_state": {"method": "r²SCAN+rVV10", "program": "dft", "energy_above_hull_meV_per_atom": 0, "magnetic_order": "none"}, "notes_on_the_results": {"notes": ["Since the unshifted direct gap with the coupling is so narrow, none of the figures in these notes is given as a value.", "Every transition is moved up by 0.10 eV, which without the coupling would make the least direct gap 1.15 eV, as in HSE06. The coupling narrows r²SCAN's least direct gap by 0.95 eV, to 0.10 eV, which the shift makes 0.20 eV. It narrows r²SCAN's band gap by 0.95 eV, and the same change turns the 1.15 eV in HSE06 into 0.20 eV.", "Averaged over polarisations, absorption reaches 1 per μm (10⁴ cm⁻¹) at 0.20 eV, which is at the band gap of 0.20 eV, and 10 per μm at 0.74 eV. At 589 nm (2.10 eV) it is 115 per μm.", "Up to 7 eV, the mean ε₂ has peaks of 59 at 2.1 eV and 4.5 at 6.4 eV.", "With the ions held, the mean permittivity is 69.04 in the static limit, for a long-wave index of 8.31. At 589 nm the refractive index is 5.75. That photon's energy lies above the direct gap, so the index there is the real part of a complex one, and can change fast with the wavelength. The index doesn't rise from 656 nm to 486, where it is 6.54 and 2.53, so it has no Abbe number.", "Sunlight (AM1.5G) offers 69.0 mA/cm² above the band gap of 0.20 eV, of which a film 500 nm thick on a mirror, with no reflection at its front, absorbs 68.3. With only the radiative loss of a perfect absorber with that gap, the film's efficiency would be 1.5%.", "Without the coupling, by the same functional and shift, absorption would reach 1 per μm at 1.34 eV, which is 0.19 eV above its band gap of 1.15 eV; at 589 nm the absorption would be 73 per μm and the index 7.99; the film's efficiency would be 27.9%.", "The shift exceeds the unshifted direct gap with the coupling, so the strength of the absorption near the edge is uncertain. With the coupling the unshifted direct gap is under 0.15 eV. In this sum one k-point at so narrow a gap stands for its whole cell of the mesh, or is missed, so the absorption near the edge and the permittivity can be out several times over."], "on_the_method": {"known_error": "Our tests don't cover a spectrum that fails its checks."}}, "run_times": {"this_property": ["r²SCAN single point, 2 runs (2 atoms): 1 s (5×5×5 k-mesh) and 2 s (8×8×8 k-mesh) on 4 vCPUs (Intel Xeon).", "r²SCAN single point with band energies, 2 runs (2 atoms, 5×5×5 k-mesh): 1 s (bands at 13 k-points) and 2 s (bands at 47 k-points) on 4 vCPUs (Intel Xeon).", "HSE06 single point with band energies (2 atoms, 6×6×6 k-mesh, bands at 1 k-point): 7 s on 16 vCPUs (Intel Xeon).", "r²SCAN+SOC single point with band energies (2 atoms, 5×5×5 k-mesh, with a search for the band edges): 10 s on 4 vCPUs (Intel Xeon).", "r²SCAN+SOC ground state and band symmetries (2 atoms, 6×6×6 k-mesh): 4 s on 16 vCPUs (Intel Xeon).", "r²SCAN+SOC single point with independent-particle optics (2 atoms, 8×8×8 k-mesh, 24×24×24 k-mesh for the optics, 26 empty bands): 50 s on 16 vCPUs (Intel Xeon).", "r²SCAN single point with independent-particle optics, 2 runs (2 atoms, 13 empty bands): 7 s (6×6×6 k-mesh) and 16 s (8×8×8 k-mesh, 24×24×24 k-mesh for the optics) on 4 vCPUs (Intel Xeon).", "Together these used 19 vCPU-minutes."]}}